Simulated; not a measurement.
{"defect": "a vacancy of N", "passivant": "H", "place": "6.0 Å into the GaN from interface 2, the N face, (000-1), of GaN under Si₃N₄", "stack": "Si₃N₄ on the polar faces of GaN", "series": ["the passivants of one N vacancy (at N71, a vacancy of N) in a stack of Si₃N₄ on the polar faces of GaN, by the passivant", "H at the N vacancy of GaN in a stack of Si₃N₄ on the polar faces of GaN, by its depth at interface 1, the Ga face, (0001), of GaN under Si₃N₄"], "model": "The clean cell has 292 atoms and is 11.5 × 11.5 Å in the plane. It repeats 12 Å of GaN and 11 Å of amorphous Si₃N₄, with no vacuum. In the plane the GaN has r²SCAN's lattice constant (a = 3.184 Å). The film is one small network of about 3.0 g/cm³, which stands in for the glass. 10% of its atoms are H, which its band edges and permittivity leave out. Interface 1 has 13 Ga–N bonds to the film. Interface 2 has seven N–Si bonds to the film, with three threefold N atoms left unbonded to it. Both faces' bonding was chosen by counting electrons, to fill every bond and to offset the crystal's polarisation. In r²SCAN the highest filled level, which lies mostly on N in the film, is 0.4 eV over the channel's valence edge. The cell has one twofold N atom, five fourfold N atoms and one fivefold Si atom. The cell is one of 48 networks that were annealed by switching bonds under a model of springs, with 21 H atoms on chosen sorts of site. The learned potential PET-MAD relaxed the lowest, and r²SCAN chose among eight for a low energy, a clean gap, a small field in the channel and a usual density. The cell was aged until 47 anneals and pushes with PET-MAD proposed nothing that r²SCAN put 0.01 eV lower. r²SCAN then relaxed its atoms and its period. A real interface has many local structures, and this is only one.", "method": "Plane-wave PAW DFT in our DFT code, with waves that fade out about a cutoff of 510 eV and end at 561, the one k-point (¼, ¼, ¼) and 0.01 eV of Gaussian smearing. The meta-GGA r²SCAN and the screened hybrid HSE06 each relaxed all the atoms, at a fixed lattice. The learned potential PET-MAD, which knows no charge, relaxed 86 starts of the bare defect and 40 with the passivant, and proposed their forms. Rough neutral single points, and then the relaxed states' orbitals, suggested which charges could be stable with the Fermi level between about 0.0 and 3.5 eV on HSE06's scale below. No charge past ±4 was tried, nor past ±2 in a cell that differs from the clean one only by an O atom or an added H. r²SCAN relaxed the likeliest forms, and any that were built by rule, with the charge +3, +2, +1, 0, −1, −2, −3 or −4 when bare and +2, +1, 0, −1, −2, −3 or −4 with the passivant. In each charge that the bare defect or the passivated one held, it also relaxed any new form among the lowest two that another learned potential found from those forms and 32 or more distortions. For the bare and the passivated defect that search had two rounds, whose starts and forms are counted together, repeats included. The second had more and other distortions, and handed up to twice as many forms to r²SCAN. HSE06 relaxed the lowest of them, and further starts. Each charge's lowest state was then solved again with a free spin and a search for lower electronic states. A charge counts only if it stays at the defect, and its periodic images are removed by this study's own solution of Komsa and Pasquarello's model for layered dielectrics. The single points are only of the charges that HSE06 holds. So small a cell can't show a shallow level. A layer's band edges are calculated apart, in the same functional on a k-mesh, and lined up by the potential at its inner atoms. They are the bulk material's, and lack a thin layer's confinement, though a monolayer's are those of the lone sheet. A crystal's have r²SCAN's shift from spin–orbit coupling, which nothing else has, and a glass's lie in the tails of its bands. No energy has vibrations or temperature.", "known_errors": "Against 10 measured activation energies of H₂'s reaction with dangling bonds and of the H's loss, with zero-point terms, HSE06 was 0.35 eV off on average (16% of their size). That missed our marks, but beat predicting no change between like cases. The others' mean misses were: HISS 0.36 eV (17%), r²SCAN 0.39 eV (18%). At the Si and Ge of a channel, its barriers counted from H₂ in the gas were on average 0.33 eV too low (21%), and its energies to free an H atom 0.48 eV too high (18%). Some of the measured barriers count from H₂ dissolved in the oxide, which could move that first error by 0.1 eV (6%) either way. Those are all in Si, SiGe, SiC or SiO₂, and no other material's, passivant's or step's energy was checked. r²SCAN's anharmonic X–H stretches were on average 2.6% from 12 measured ones, some of them on free surfaces. That failed our check, as it did no better between like cases than predicting no change. Against 10 measured levels of dangling bonds at Si and SiC under SiO₂, HSE06 was 0.58 eV off on average (28% of the gap). That failed our check, as it did no better between like cases than predicting no change. On Si its +1/0 levels were on average 0.31 eV too low (28%), and its 0/−1 levels 0.13 eV too high (12%). On SiC those of a C adatom over a second-layer C, which may not be the measured centre, were 2.01 eV too high (62%). On the hollow site, which was tried afterwards, its +1/0 level was 0.43 eV too low (13%), and its 0/−1 level 0.92 eV too high (28%). Against 46 measured levels of main-group defects in bulk crystals, placed in the middle of such stacks' channels, HSE06 gave a value for 43, and was 0.13 eV off on average (7% of the gap). That missed our marks, but beat predicting no change between like cases. Against 24 measured levels of transition metals placed likewise, HSE06 was 0.18 eV off on average (13% of the gap). That passed our check. Against 9 measured levels in insulators, which are less surely assigned, HSE06 gave a value for 7, and was 0.54 eV off on average (8% of the insulator's calculated gap), mostly too low. That missed our marks, but beat predicting no change between like cases. Against 36 measured valence offsets at insulators, HSE06 was 0.73 eV off on average (36% of their size), mostly too low. That missed our marks, but beat predicting no change between like cases. HSE06's isotropic hyperfine couplings were a median of 22% from 9 measured ones. That missed our marks, but beat predicting no change between like cases. This stack's HSE06 barrier for holes from amorphous Si₃N₄ into GaN, at its (0001) face, is 0.10 eV (23%) over the median of 4 laboratories' measurements, which span 1.6 eV. This stack's HSE06 barrier for holes from GaN into amorphous Si₃N₄, at its (000-1) face, is 0.51 eV (11% of the latter layer's calculated gap) under the median of 2 laboratories' measurements. At the nitride's K centre (a dangling bond on Si with three N behind it), HSE06 had the neutral's spin on that Si, as measured, at 6 of 6 sites, and the measured negative U at 2 of 6 sites (with no value at 1). The mean of its two levels was 1.22 eV too low (27% of the gap). This is no independent check. A 4×4 k-mesh moved r²SCAN's formation energies of seven defects by up to 0.03 eV (about 1%) in a stack on Si that is 12 Å wide, and a Si vacancy's by 0.18 eV (about 5%) in one of 11 Å. The search for forms had one round unless the method says two, and it can miss a lower one, above all in a glass. After one round, a harder search put some charge over 0.1 eV lower in r²SCAN in 18 of 70 random defects, by 0.55 eV on average (19% of those formation energies) and up to 1.3. After two, a third round did so in 8 of 50 others, by 0.47 eV on average (23% of those formation energies) and up to 1.0. A state with fewer than two unpaired electrons had our DFT code's light search for lower electronic states, and its standard one lowered none of 180 such states. In 139 defects, VASP's r²SCAN levels on the same structures differed by 0.02 eV on average (0.8% of the first layer's HSE06 gap). In 73 cases drawn at random, a wider search from another seed found a passivated form over 0.1 eV lower in r²SCAN for 21, by up to 3.44 eV (74% of its binding energy). In 69 cases, VASP's r²SCAN binding energy on the same structures differed by 0.03 eV on average (0.5%).", "notes": ["In HSE06's charge +2 the passivant is beyond a covalent bond's length from every atom of the stack.", "The lone interstitial: In HSE06's charge +1 it brings the new bonds N5–Ga50 and N65–H293.", "In HSE06 the valence band of amorphous Si₃N₄ reaches into the gap of GaN, to 0.24 eV, so a level or a Fermi level under that lies in that band.", "With the passivant: At a level outside the gap of GaN, one of the two charges would in time give its carrier to those bands. It stays at the defect here, since this thin cell's gap is wider or its own atoms hold it."], "conventions": "Edges, levels and orbitals count from each functional's own valence edge of GaN, where that layer comes nearest to the bare defect, though a lone interstitial inside that layer counts from the edge at its own place. A built-in field makes that edge vary with depth, which moves any energy that changes the charge. A binding energy is what it takes to remove the passivant, and a reaction energy is negative where passivation gives energy off. An energy at an edge or at mid-gap has the Fermi level there in GaN, and each defect in its lowest held charge. Atoms keep their numbers in the clean stack, added ones follow those, and z runs across the layers. Each near atom is at its periodic image nearest the defect, so a bond may cross the cell's edge. An IAO charge is an atom's charge in our DFT code's intrinsic atomic orbitals.", "band_edges_eV": {"HSE06": {"GaN": {"valence": 0.0, "conduction": 3.21}, "amorphous Si₃N₄": {"valence": 0.24, "conduction": 4.69}}, "HISS": {"GaN": {"valence": 0.0, "conduction": 4.06}, "amorphous Si₃N₄": {"valence": 0.18, "conduction": 5.46}}, "TASK": {"GaN": {"valence": 0.0, "conduction": 3.11}, "amorphous Si₃N₄": {"valence": 0.31, "conduction": 4.82}}, "r²SCAN": {"GaN": {"valence": 0.0, "conduction": 2.36}, "amorphous Si₃N₄": {"valence": 0.34, "conduction": 3.9}}, "G₀W₀ from HSE06, in the bulk crystal, on HSE06's scale, with no like correction to the defect's levels": {"known_error": "G₀W₀'s edges aren't shown to be better than the hybrids'. It has no vertex terms or vibrations, its gap of Si is 1.41 eV, or 26% over the 1.12 measured at room temperature, and a start from r²SCAN made seven crystals' gaps 6 to 15% narrower.", "GaN": {"valence": -0.8, "conduction": 3.11}}}, "binding_energy_eV": {"against a free H atom": {"with both in charge +2": {"HSE06": 3.3, "HISS": 3.44}, "with both in charge +1": {"HSE06": 1.16, "HISS": 1.24, "r²SCAN": 1.34}, "with both in charge 0": {"HSE06": 2.28, "HISS": 2.42, "r²SCAN": 2.35}, "with both in charge −1": {"HSE06": 1.77, "HISS": 1.86, "r²SCAN": 1.92}, "at the valence edge": {"HSE06": 2.96, "HISS": 2.71, "r²SCAN": 3.14}, "at mid-gap": {"HSE06": 2.0, "HISS": 2.11, "r²SCAN": 1.96}, "at the conduction edge": {"HSE06": 2.26, "HISS": 2.06, "r²SCAN": 2.29}}, "against interstitial H, as found at one place 4.9 Å into the GaN": {"at the valence edge, where HSE06 gives that the charge +1": {"HSE06": -0.76, "r²SCAN": 0.0}, "at mid-gap, where HSE06 gives that the charge +1": {"HSE06": -0.11, "r²SCAN": 0.0}, "at the conduction edge, where HSE06 gives that the charge +1": {"HSE06": 1.75, "r²SCAN": 1.52}}}, "reaction_energy_at_mid-gap_eV": {"exchanging atoms with H₂ molecules": {"HSE06": 0.27, "HISS": 0.15, "r²SCAN": 0.38}}, "effect on the gap of GaN": {"bare, it has a deep level in the gap; with the passivant, it has a deep level in the gap": ["HSE06", "HISS", "TASK"], "bare, it has the charge +1 across the gap, as a fixed charge or an ionised donor; with the passivant, it has a deep level in the gap": ["r²SCAN"]}, "lowest_held_charges_as_the_Fermi_level_rises_through_that_gap": {"bare": {"HSE06": ["+3", "+1", "0", "−1"], "HISS": ["+3", "+1", "0", "−1"], "TASK": ["+1", "0", "−1"], "r²SCAN": ["+1"]}, "passivated": {"HSE06": ["+2", "0"], "HISS": ["+2", "0"], "TASK": ["+2", "0"], "r²SCAN": ["+2", "0"]}}, "charge_transition_levels_eV": {"bare": {"+3/+2, which are never the lowest together in HSE06": {"HSE06": 0.34, "HISS": 0.73, "TASK": -0.14}, "+3/+1": {"HSE06": 0.32, "HISS": 0.72, "TASK": -0.2}, "+2/+1, which are never the lowest together in HSE06": {"HSE06": 0.3, "HISS": 0.7, "TASK": -0.25}, "+1/0": {"HSE06": 3.09, "HISS": 3.59, "TASK": 2.66, "r²SCAN": 2.42}, "0/−1": {"HSE06": 3.19, "HISS": 3.69, "TASK": 2.74, "r²SCAN": 2.6}}, "passivated": {"+2/+1, which are never the lowest together in HSE06": {"HSE06": 2.44, "HISS": 2.9, "TASK": 2.03, "r²SCAN": 1.8}, "+2/0": {"HSE06": 2.2, "HISS": 2.65, "TASK": 1.76, "r²SCAN": 1.6}, "+1/0, which are never the lowest together in HSE06": {"HSE06": 1.97, "HISS": 2.4, "TASK": 1.5, "r²SCAN": 1.41}, "0/−1": {"HSE06": 3.7, "HISS": 4.26, "TASK": 3.39, "r²SCAN": 3.04}}}, "agreement_of_the_functionals": {"spread_of_the_binding_energy_at_mid-gap": "0.15 eV, or 7% of HSE06's binding energy", "all_give_the_reaction_with_the_elements_one_sign": true}, "bare_at_mid-gap_in_HSE06": [{"charge": "+1", "net_spin_moment_mu_B": 0, "atoms": [{"atom": "Ga56", "bonds_angstrom": {"N38": 1.926, "N42": 1.936, "N39": 1.942}, "bond_angles_degrees": [109.2, 109.2, 109.2], "iao_charge": 0.66, "iao_charge_in_the_clean_stack": 0.85}, {"atom": "Ga87", "bonds_angstrom": {"N74": 1.922, "N102": 1.923, "N73": 1.93}, "bond_angles_degrees": [109.6, 109.6, 112.2], "iao_charge": 0.71, "iao_charge_in_the_clean_stack": 0.86}, {"atom": "Ga84", "bonds_angstrom": {"N99": 1.917, "N66": 1.918, "N72": 1.919}, "bond_angles_degrees": [110.0, 110.1, 112.0], "iao_charge": 0.71, "iao_charge_in_the_clean_stack": 0.86}, {"atom": "Ga83", "bonds_angstrom": {"N65": 1.917, "N68": 1.919, "N98": 1.923}, "bond_angles_degrees": [110.0, 111.1, 112.6], "iao_charge": 0.72, "iao_charge_in_the_clean_stack": 0.86}], "distances_across_the_defect_angstrom": {"Ga56–Ga87": 3.1, "Ga56–Ga83": 3.13, "Ga56–Ga84": 3.13, "Ga87–Ga84": 3.27, "Ga84–Ga83": 3.28, "Ga87–Ga83": 3.3}, "largest_move_of_a_host_atom_angstrom": {"within 5 Å": 0.05, "beyond": 0.04}, "localised_orbitals": [{"eV": -0.32, "spin": "both", "filling": 1.0, "share_on_the_near_atoms": 0.46, "largest_shares": {"Ga56": 0.08, "Ga87": 0.06, "Ga84": 0.06, "Ga83": 0.06}}, {"eV": 3.49, "spin": "both", "filling": 0.0, "share_on_the_near_atoms": 0.56, "largest_shares": {"Ga87": 0.15, "Ga83": 0.12, "Ga56": 0.04, "N74": 0.04}}, {"eV": 3.68, "spin": "both", "filling": 0.0, "share_on_the_near_atoms": 0.77, "largest_shares": {"Ga84": 0.22, "Ga83": 0.12, "Ga87": 0.09, "Ga56": 0.06}}, {"eV": 3.79, "spin": "both", "filling": 0.0, "share_on_the_near_atoms": 0.72, "largest_shares": {"Ga56": 0.23, "Ga84": 0.09, "Ga83": 0.07, "Ga87": 0.06}}], "included_correction_for_periodic_images_eV": 0.11}], "passivated_in_HSE06": [{"charge": "+2", "net_spin_moment_mu_B": 0, "atoms": [{"atom": "H293", "bonds_angstrom": {}, "iao_charge": -0.17}], "largest_move_of_a_host_atom_angstrom": {"within 5 Å": 0.27, "beyond": 0.06}, "included_correction_for_periodic_images_eV": 0.43, "near_atoms_angstrom": {"H293": [0.96, 0.35, -0.71], "Ga83": [0.43, -1.75, 0.06], "Ga84": [-0.56, 1.73, 0.06], "N65": [-1.28, -1.99, -0.68], "N98": [0.5, -1.51, 1.92], "N66": [-2.17, 1.07, -0.65], "N99": [-0.39, 1.55, 1.93], "Ga81": [-2.59, -0.72, -0.01], "Ga116": [0.94, 0.28, 2.54], "Ga56": [0.94, 0.29, -2.71], "Ga87": [2.92, 0.89, 0.01], "N96": [-2.58, -0.71, 1.92], "N68": [1.84, -2.77, -0.66], "N102": [2.7, 0.82, 1.89], "N72": [0.06, 3.37, -0.63], "N38": [0.53, -1.48, -3.2], "N39": [-0.38, 1.57, -3.18]}}, {"charge": "+1", "net_spin_moment_mu_B": 1, "atoms": [{"atom": "H293", "bonds_angstrom": {"Ga83": 1.772, "Ga84": 1.781}, "bond_angles_degrees": [144.3], "iao_charge": -0.14}], "new_bonds_angstrom": {"Ga83–H293": 1.77, "Ga84–H293": 1.78}, "largest_move_of_a_host_atom_angstrom": {"within 5 Å": 0.19, "beyond": 0.11}, "hirshfeld_spins": {"Ga87": 0.24, "Ga56": 0.2, "N42": 0.08, "H293": 0.07}, "hyperfine_couplings_MHz": [{"atom": "Ga87", "isotope": "Ga-69", "isotropic": 911.9, "principal_values": [848.1, 850.9, 1036.9]}, {"atom": "Ga56", "isotope": "Ga-69", "isotropic": 656.1, "principal_values": [603.1, 604.4, 760.8]}, {"atom": "H293", "isotope": "H-1", "isotropic": 130.2, "principal_values": [121.6, 125.3, 143.6]}, {"atom": "N42", "isotope": "N-14", "isotropic": 26.5, "principal_values": [22.4, 22.5, 34.5]}], "localised_orbitals": [{"eV": 1.34, "spin": "up", "filling": 1.0, "share_on_the_near_atoms": 0.68, "largest_shares": {"Ga87": 0.2, "Ga56": 0.17, "H293": 0.15, "N42": 0.08}}, {"eV": 2.89, "spin": "down", "filling": 0.0, "share_on_the_near_atoms": 0.67, "largest_shares": {"Ga87": 0.2, "Ga56": 0.17, "H293": 0.14, "N42": 0.07}}], "included_correction_for_periodic_images_eV": 0.11}, {"charge": "0", "net_spin_moment_mu_B": 0, "atoms": [{"atom": "H293", "bonds_angstrom": {"Ga83": 1.675, "Ga84": 1.691}, "bond_angles_degrees": [171.1], "iao_charge": -0.18}], "new_bonds_angstrom": {"Ga56–Ga87": 2.64, "Ga83–H293": 1.68, "Ga84–H293": 1.69}, "largest_move_of_a_host_atom_angstrom": {"within 5 Å": 0.26, "beyond": 0.14}, "localised_orbitals": [{"eV": 1.21, "spin": "both", "filling": 1.0, "share_on_the_near_atoms": 0.67, "largest_shares": {"Ga87": 0.19, "Ga56": 0.19, "H293": 0.12, "N42": 0.08}}], "included_correction_for_periodic_images_eV": 0.0}, {"charge": "−1", "net_spin_moment_mu_B": 1, "atoms": [{"atom": "H293", "bonds_angstrom": {"Ga83": 1.661, "Ga87": 1.674}, "bond_angles_degrees": [178.5], "iao_charge": -0.15}], "new_bonds_angstrom": {"Ga56–Ga84": 2.6, "Ga83–H293": 1.66, "Ga87–H293": 1.67}, "largest_move_of_a_host_atom_angstrom": {"within 5 Å": 0.29, "beyond": 0.11}, "hirshfeld_spins": {"Ga87": 0.2, "Ga83": 0.17, "Ga84": 0.07, "Ga56": 0.06}, "hyperfine_couplings_MHz": [{"atom": "Ga87", "isotope": "Ga-69", "isotropic": 1588.2, "principal_values": [1536.4, 1538.5, 1689.7]}, {"atom": "Ga83", "isotope": "Ga-69", "isotropic": 1345.6, "principal_values": [1297.9, 1299.1, 1439.7]}, {"atom": "Ga56", "isotope": "Ga-69", "isotropic": -87.8, "principal_values": [-98.5, -94.6, -70.1]}, {"atom": "Ga84", "isotope": "Ga-69", "isotropic": -70.2, "principal_values": [-86.8, -72.6, -51.2]}], "localised_orbitals": [{"eV": 1.58, "spin": "up", "filling": 1.0, "share_on_the_near_atoms": 0.65, "largest_shares": {"Ga56": 0.17, "Ga84": 0.17, "H293": 0.14, "N39": 0.08}}, {"eV": 1.67, "spin": "down", "filling": 1.0, "share_on_the_near_atoms": 0.65, "largest_shares": {"Ga56": 0.18, "Ga84": 0.18, "H293": 0.13, "N39": 0.08}}, {"eV": 3.36, "spin": "up", "filling": 1.0, "share_on_the_near_atoms": 0.75, "largest_shares": {"Ga87": 0.16, "Ga83": 0.14, "H293": 0.1, "Ga84": 0.06}}], "included_correction_for_periodic_images_eV": 0.1}], "hydrogen's_vibrations_in_r²SCAN": {"charge": "+2", "harmonic_modes_of_its_H_with_all_other_atoms_held_per_cm": [635, 639, 800], "their_zero_point_energy_eV": {"H": 0.129, "D": 0.091}}, "higher_forms_with_the_passivant": {"charge +2": {"r²SCAN": [{"eV_higher": 1.1, "net_spin_moment_mu_B": 0, "new_bonds_angstrom": {"N65–H293": 1.02, "Ga83–Ga87": 2.7, "Ga83–H293": 1.92}, "broken_bonds_angstrom": {"N65–Ga83": 2.8}}, {"eV_higher": 1.18, "net_spin_moment_mu_B": 0, "new_bonds_angstrom": {"N102–H293": 1.01, "Ga118–H293": 1.88}, "broken_bonds_angstrom": {"N102–Ga118": 2.76}}, {"eV_higher": 1.32, "net_spin_moment_mu_B": 0, "new_bonds_angstrom": {"N99–H293": 1.02, "Ga116–H293": 1.85}, "broken_bonds_angstrom": {"N99–Ga116": 2.66}}]}, "charge +1": {"r²SCAN": [{"eV_higher": 0.04, "net_spin_moment_mu_B": 1, "new_bonds_angstrom": {"Ga56–H293": 1.77, "Ga87–H293": 1.74}}, {"eV_higher": 0.69, "net_spin_moment_mu_B": 1, "new_bonds_angstrom": {"N72–H293": 1.01, "Ga83–Ga84": 2.49}, "broken_bonds_angstrom": {"N72–Ga84": 2.94}}, {"eV_higher": 0.84, "net_spin_moment_mu_B": 1, "new_bonds_angstrom": {"Ga56–Ga87": 2.45, "N102–H293": 1.01}, "broken_bonds_angstrom": {"Ga87–N102": 2.95}}]}, "charge 0": {"r²SCAN": [{"eV_higher": 0.24, "net_spin_moment_mu_B": 0, "new_bonds_angstrom": {"Ga56–H293": 1.67, "Ga83–Ga84": 2.7, "Ga87–H293": 1.66}}, {"eV_higher": 1.01, "net_spin_moment_mu_B": 0, "new_bonds_angstrom": {"Ga56–Ga87": 2.72, "N72–H293": 1.01, "Ga83–Ga84": 2.36}, "broken_bonds_angstrom": {"N72–Ga84": 3.04}}, {"eV_higher": 1.33, "net_spin_moment_mu_B": 0, "new_bonds_angstrom": {"Ga56–Ga87": 2.36, "Ga83–Ga84": 2.73, "N102–H293": 1.01}, "broken_bonds_angstrom": {"Ga87–N102": 2.99}}, {"eV_higher": 1.63, "net_spin_moment_mu_B": 0, "new_bonds_angstrom": {"N39–H293": 1.02, "Ga56–Ga83": 2.76, "Ga56–Ga87": 2.45, "Ga83–Ga84": 2.73}, "broken_bonds_angstrom": {"N39–Ga56": 2.95}}]}, "charge −1": {"r²SCAN": [{"eV_higher": 0.04, "net_spin_moment_mu_B": 1, "new_bonds_angstrom": {"Ga56–Ga83": 2.57, "Ga84–H293": 1.65, "Ga87–H293": 1.67}}, {"eV_higher": 0.3, "net_spin_moment_mu_B": 1, "new_bonds_angstrom": {"Ga56–H293": 1.66, "Ga83–Ga87": 2.64, "Ga84–H293": 1.65}}]}}, "charges_tried_and_not_held_with_the_passivant": {"r²SCAN": {"−3": "an electron lay in the stack's own empty states, wholly or in part", "−4": "an electron lay in the stack's own empty states, wholly or in part"}}, "run_times": ["r²SCAN relaxation in our DFT code, 54 runs (291 to 293 atoms): 60 to 985 s each on 16 vCPUs (AMD EPYC, Intel Xeon).", "search of the defect's forms with the learned potential PET-MAD, 6 runs (291 to 293 atoms): 213 to 725 s each on 16 vCPUs (AMD EPYC, Intel Xeon).", "r²SCAN single point with a search for lower states in our DFT code, 7 runs (291 to 293 atoms): 124 to 521 s each on 16 vCPUs (AMD EPYC, Intel Xeon).", "r²SCAN rough single points on the proposed forms in our DFT code, 14 runs (291 to 293 atoms): 92 to 339 s each on 16 vCPUs (AMD EPYC, AMD EPYC 9755, AMD EPYC 9R45, Intel Xeon).", "relaxations with a learned potential, and not DFT, 20 runs (291 to 293 atoms): 4 to 16 s each on one shared H100.", "HSE06 relaxation in our DFT code, 3 runs (291 to 292 atoms): 520 to 712 s each on 16 vCPUs (AMD EPYC, Intel Xeon).", "HSE06 single point with a search for lower states in our DFT code (292 atoms): 599 s on 32 vCPUs (AMD EPYC).", "HSE06 relaxation in our DFT code (291 atoms): 441 s on 32 vCPUs (Intel Xeon).", "HSE06 relaxation in our DFT code, 3 runs (291 atoms): 31 to 49 s each on one H200.", "HSE06 single point with a search for lower states in our DFT code, 5 runs (291 atoms): 35 to 50 s each on one H200.", "HISS single point with a search for lower states in our DFT code, 5 runs (291 atoms): 49 to 58 s each on one H200.", "HISS single point with a search for lower states in our DFT code (292 atoms): 620 s on 32 vCPUs (AMD EPYC).", "TASK single point with a search for lower states in our DFT code, 6 runs (291 to 292 atoms): 135 to 406 s each on 16 vCPUs (AMD EPYC, Intel Xeon).", "r²SCAN relaxation in our DFT code, 44 runs (292 to 293 atoms): 11 to 48 s each on one H100.", "r²SCAN single point with a search for lower states in our DFT code, 4 runs (292 atoms): 12 to 29 s each on one H100.", "HSE06 relaxation in our DFT code, 9 runs (292 to 293 atoms): 17 to 28 s each on one H100.", "HSE06 single point with a search for lower states in our DFT code, 7 runs (292 to 293 atoms): 39 to 56 s each on one H100.", "HISS single point with a search for lower states in our DFT code, 4 runs (292 atoms): 54 to 82 s each on one H100.", "TASK single point with a search for lower states in our DFT code, 4 runs (292 atoms): 13 to 18 s each on one H100.", "r²SCAN displacements of hydrogen in our DFT code (292 atoms): 322 s on 16 vCPUs (AMD EPYC 9755)."]}